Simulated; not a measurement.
{"formula": "CoGe13Si17P", "space_group": "Pm", "property": "plasma frequency and Fermi velocity", "method": {"name": "r²SCAN", "program": "The DFT code and BoltzTraP2 26.3.1", "known_error": "In our tests on 28 metals, its plasma frequencies missed the measured ones by 13% in the median and were mostly too high, most of all in the magnets Fe and FeSn, at 1.7 and 2.6 times the measured."}, "notes": ["BoltzTraP2 interpolated the bands from 624 irreducible k-points. The sums over the Fermi surface are at 300 K, without spin–orbit coupling. The plasma frequency is Drude's, unscreened. All electrons are taken to have one mean free path λ, which isn't calculated. Correlations that make electrons heavier are left out.", "The remaining notes are on the crystal's structure and ground state.", "r²SCAN puts the magnetic metals Cr, Fe and Co too low in energy beside many of their compounds, so one that has been made can seem unstable, most of all where that element is among its competing phases."], "caution": "Some of these results are doubtful; see the notes after them.", "structure": {"cell": {"a": 5.494, "b": 3.912, "c": 30.805, "beta": 90.03}, "sites": [["Co", "1a", -0.0013, 0, 0], ["Ge", "1a", 0.0463, 0, 0.6251], ["Ge", "1a", 0.0491, 0, 0.8825], ["Ge", "1a", 0.0589, 0, 0.1159], ["Ge", "1a", 0.2947, 0, 0.4347], ["Ge", "1a", 0.2957, 0, 0.6912], ["Ge", "1b", 0.5432, 0.5, 0.943], ["Ge", "1b", 0.5453, 0.5, 0.1826], ["Ge", "1b", 0.5572, 0.5, 0.4346], ["Ge", "1b", 0.5565, 0.5, 0.6899], ["Ge", "1b", 0.7943, 0.5, 0.1175], ["Ge", "1b", 0.8051, 0.5, 0.2469], ["Ge", "1b", 0.8059, 0.5, 0.5005], ["Ge", "1b", 0.806, 0.5, 0.7555], ["Si", "1a", 0.0475, 0, 0.3702], ["Si", "1a", 0.0568, 0, 0.4999], ["Si", "1a", 0.0568, 0, 0.2456], ["Si", "1a", 0.0564, 0, 0.7562], ["Si", "1a", 0.2816, 0, 0.9502], ["Si", "1a", 0.2951, 0, 0.182], ["Si", "1a", 0.2944, 0, 0.0485], ["Si", "1a", 0.3038, 0, 0.3085], ["Si", "1a", 0.3053, 0, 0.5622], ["Si", "1a", 0.3053, 0, 0.8185], ["Si", "1b", 0.547, 0.5, 0.5632], ["Si", "1b", 0.5475, 0.5, 0.3096], ["Si", "1b", 0.5472, 0.5, 0.0539], ["Si", "1b", 0.5473, 0.5, 0.8182], ["Si", "1b", 0.7958, 0.5, 0.6252], ["Si", "1b", 0.796, 0.5, 0.8798], ["Si", "1b", 0.8045, 0.5, 0.3707], ["P", "1b", 0.8347, 0.5, 1]], "relaxed_in": "r²SCAN", "starting_structure": "a calculated one from the Open Quantum Materials Database"}, "values": {"plasma_frequency_eV": 1.46, "rms_fermi_velocity_1e5_m_per_s": 6.09, "resistivity_times_mean_free_path_1e-16_ohm_m2": 147, "lowest_plasma_frequency_eV": 0.02, "highest_plasma_frequency_eV": 2.15, "resistivity_times_mean_free_path_along_best_axis_1e-16_ohm_m2": 69.2, "resistivity_times_mean_free_path_along_worst_axis_1e-16_ohm_m2": null}, "ground_state": {"method": "r²SCAN", "program": "dft", "energy_above_hull_meV_per_atom": 69, "magnetic_order": "none"}, "notes_on_the_results": {"notes": ["The plasma frequency is 2.15 eV along b, 1.32 along a and 0.02 along c, with a root mean square of 1.46. On their own k-mesh, these sums have 0.045 states per eV and atom at the Fermi level.", "The resistivity times λ is 69.2 × 10⁻¹⁶ Ω m² along b, 167 along a and over 100000 along c, with a harmonic mean of 147. A product of over 999 isn't given as a value, since it is only rough, and the k-mesh's noise can make it far too low.", "A plasma frequency under 0.2 eV may be mostly the k-mesh's noise."]}, "run_times": {"this_property": ["r²SCAN single point with band energies, 7 runs (32 atoms, 70 k-points): from 40 s (bands at 35 k-points) to 5.6 min (bands at 624 k-points) on 16 vCPUs (AMD EPYC), summing to 20 min.", "BoltzTraP2, band interpolation and Boltzmann transport, 4 runs (32 atoms): from 2 s (8 bands, 35 irreducible k-points) to 4 s (9 bands, 624 irreducible k-points) on 4 vCPUs (AMD EPYC), summing to 11 s.", "Together these used 5.5 vCPU-hours."]}}